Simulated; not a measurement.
{"material": "amorphous Ge₄₃Si₂₀Se₃₇", "family": "selector and phase-change alloys", "design": {"base": "Ge", "second": "Si", "second_percent": 20, "third": "Se", "third_percent": 37, "fourth": null, "fourth_percent": 0}, "nominal_atomic_percent": {"Ge": 43.0, "Se": 37.0, "Si": 20.0}, "method": "One cell of this glass, which learned potentials quenched from the melt and DFT then relaxed. One cell's values scatter about the glass's. The melts were cooled under a load, which was chosen to bring six trial glasses near their measured densities. So fast a quench leaves more disorder than a real glass has, and the composition may really crystallise or unmix. VASP then calculated the cells in r²SCAN+rVV10 at one k-point, without spin. A cell counts as relaxed if no force is over 0.15 eV/Å. A learned potential proposes how the ions follow a strain or a field, and directions in which it slides are pinned. That can leave one cell's modulus a fifth too high. The moduli are Voigt's averages, an upper bound. Neighbours are counted within 0.4 Å of the sum of their covalent radii but not across four-membered rings, and their means are over the atoms. The mean bond length averages each kind of bond's median. The formation energy is from the elements' crystals and molecules, whose runs had their own cutoff and k-meshes, with no correction. The electrons' responses are plain r²SCAN's. The spectrum is of independent electrons on a finer mesh, with the empty bands raised by HSE06's shift. Tauc's line is fitted where α is 100,000 to 400,000 per cm. The index is at 1550 nm, from that spectrum alone. The index leaves out the defects' absorption, below the Tauc gap or under 0.25 eV in r²SCAN. A nearly gapless cell's index can be a fifth from the others'.", "check_against_measurements": {"summary": "Against measurements on chalcogenide films and glasses, this method's mean error, and its root-mean-square error in a change, were: density 3% low and 4% (32 cases, and 1 with no value); Young's modulus 14% low and 20% (32 cases); index 7% high and 11% (18 cases); dielectric constant κ 4% high and 24% (8 cases, and 2 with no value); Tauc gap 22% low and 29% (27 cases). Over amorphous materials of all sorts, they were 1% high and 2% for 50 bond lengths, and 1% high and 13% for 53 coordination numbers. Between like materials the Tauc gap did no better than predicting no change. There were too few cases to judge dielectric constant κ. No formation energy or thermal conductivity was compared.", "properties": {"density": {"bar": "met", "least_change_taken_as_resolved": "10%"}, "Young's modulus": {"bar": "missed, with an error in a change of 20%, against a bar of 13% and 44% for predicting no change", "least_change_taken_as_resolved": "22%"}, "refractive index": {"bar": "missed, with an error in a change of 11%, against a bar of 3.5% and 22% for predicting no change", "least_change_taken_as_resolved": "13%"}, "mean bond length": {"bar": "missed, with an error in a change of 2.7% among films, against a bar of 2% and 22% for predicting no change", "least_change_taken_as_resolved": "4%"}, "mean coordination number": {"bar": "missed, with an error in a change of 13% (15% among films), against a bar of 10% and 69% for predicting no change", "least_change_taken_as_resolved": "17%"}}, "failed": {"Tauc gap, between like materials": "an error in a change of 29%, against a bar of 9% and 24% for predicting no change"}}, "atoms_in_the_cell": {"Ge": 43, "Se": 37, "Si": 20}, "density_g_per_cm3": 4.242, "youngs_modulus_gpa": 46.218, "mean_coordination": 3.26, "mean_bond_length_angstrom": 2.414, "formation_energy_ev_per_atom": -0.08, "static_dielectric_constant": 14.27, "refractive_index": 3.398, "tauc_gap_ev": 1.147, "bulk_modulus_gpa": 29.688, "shear_modulus_gpa": 18.628, "electronic_dielectric_constant": 9.949, "hse06_gap_between_levels_at_gamma_ev": 1.04, "failures": [], "structure_from_the_learned_potential": {"cubic_cell_side_angstrom": 13.758, "positions_angstrom": {"Ge": [[2.176, 2.528, 5.85], [3.299, 4.062, 8.951], [8.65, 1.142, 4.014], [8.483, 8.018, 3.447], [7.753, 12.577, 0.814], [10.546, 9.276, 3.997], [9.789, 11.3, 0.385], [12.179, 1.2, 4.424], [12.149, 8.772, 13.184], [10.098, 1.946, 0.539], [3.329, 0.544, 2.412], [1.106, 13.179, 3.404], [12.376, 10.563, 9.707], [6.325, 9.536, 12.459], [4.117, 1.103, 13.722], [11.114, 5.981, 1.813], [4.053, 11.099, 1.169], [5.446, 4.111, 3.368], [12.356, 7.846, 2.888], [6.116, 0.1, 7.568], [10.524, 4.697, 3.808], [2.951, 5.861, 10.687], [10.518, 11.375, 2.75], [8.403, 12.592, 3.188], [5.982, 8.178, 0.758], [9.753, 8.954, 13.528], [12.036, 0.415, 0.788], [12.359, 13.036, 2.909], [1.587, 6.437, 12.672], [9.165, 3.083, 2.497], [7.33, 6.058, 0.437], [7.81, 6.214, 11.795], [6.115, 5.159, 10.323], [4.184, 12.176, 3.365], [11.34, 3.065, 8.621], [2.904, 2.886, 12.237], [11.5, 12.508, 12.877], [12.901, 10.75, 12.051], [6.364, 12.404, 4.574], [12.472, 4.965, 0.047], [3.278, 2.774, 3.421], [12.647, 3.491, 3.562], [10.901, 3.505, 12.603]], "Se": [[2.399, 4.106, 1.494], [5.008, 13.281, 12.102], [1.293, 2.761, 8.638], [0.092, 4.178, 5.609], [6.637, 9.4, 2.75], [13.09, 8.045, 6.448], [4.673, 7.304, 9.685], [0.769, 10.334, 8.66], [6.073, 7.673, 6.555], [12.644, 5.177, 8.902], [8.833, 9.409, 9.657], [4.438, 2.18, 10.095], [2.027, 12.111, 0.339], [10.235, 10.06, 6.219], [3.554, 13.742, 7.187], [4.72, 4.139, 6.988], [3.51, 8.682, 1.046], [2.421, 7.022, 6.842], [1.475, 13.608, 10.453], [13.238, 9.496, 1.405], [9.079, 3.783, 9.347], [2.231, 11.299, 4.397], [9.552, 6.241, 6.748], [0.453, 0.554, 5.609], [7.23, 4.395, 5.065], [6.457, 11.54, 6.737], [0.867, 7.089, 3.347], [10.232, 1.227, 5.826], [8.448, 0.33, 11.092], [6.374, 1.09, 5.046], [0.338, 1.548, 0.365], [4.196, 10.819, 9.628], [11.991, 1.98, 10.971], [4.294, 6.217, 3.679], [11.212, 12.625, 9.015], [4.516, 4.902, 12.311], [6.474, 2.391, 13.621]], "Si": [[9.752, 5.027, 11.102], [2.061, 11.394, 10.226], [9.181, 7.224, 1.324], [8.252, 0.793, 13.355], [4.403, 9.085, 11.152], [7.087, 3.934, 1.555], [10.965, 8.542, 9.367], [8.329, 8.546, 11.692], [1.484, 10.691, 12.365], [2.743, 1.017, 9.004], [7.749, 6.652, 5.339], [4.39, 6.216, 5.962], [13.0, 6.749, 12.278], [10.73, 13.713, 10.978], [10.869, 8.072, 7.096], [0.638, 6.443, 5.476], [2.576, 8.648, 12.609], [0.161, 3.575, 1.431], [11.552, 6.442, 10.441], [5.868, 11.653, 13.45]]}}, "structure_relaxed_by_dft": {"cubic_cell_side_angstrom": 13.726, "positions_angstrom": {"Ge": [[2.076, 2.466, 5.911], [3.366, 4.024, 8.967], [8.559, 1.2, 3.992], [8.451, 7.988, 3.434], [7.682, 12.615, 0.781], [10.481, 9.267, 3.963], [9.75, 11.321, 0.402], [12.069, 1.169, 4.488], [12.127, 8.72, 13.164], [10.146, 1.907, 0.598], [3.104, 0.522, 2.185], [1.078, 13.156, 3.651], [12.36, 10.53, 9.658], [6.325, 9.579, 12.398], [4.539, 1.223, 0.191], [11.101, 5.958, 1.841], [4.006, 11.111, 1.157], [5.378, 4.024, 3.265], [12.313, 7.843, 2.871], [6.085, 0.202, 7.5], [10.485, 4.712, 3.89], [2.989, 5.809, 10.69], [10.401, 11.402, 2.775], [8.295, 12.628, 3.173], [5.989, 8.207, 0.716], [9.737, 8.966, 13.52], [12.05, 0.354, 0.892], [12.313, 12.926, 3.033], [1.58, 6.406, 12.615], [9.146, 3.123, 2.506], [7.289, 6.091, 0.423], [7.816, 6.229, 11.761], [6.102, 5.128, 10.337], [4.051, 12.221, 3.362], [11.306, 3.022, 8.6], [2.958, 2.898, 12.652], [11.528, 12.473, 12.874], [12.888, 10.685, 12.007], [6.263, 12.377, 4.551], [12.471, 4.955, 0.07], [3.208, 2.688, 3.424], [12.58, 3.423, 3.546], [10.906, 3.485, 12.623]], "Se": [[2.423, 4.077, 1.405], [4.932, 13.345, 12.071], [1.324, 2.755, 8.685], [0.016, 4.105, 5.64], [6.665, 9.431, 2.696], [12.999, 8.047, 6.271], [4.721, 7.259, 9.632], [0.766, 10.281, 8.588], [5.968, 7.683, 6.422], [12.554, 5.193, 8.807], [8.856, 9.473, 9.647], [4.538, 2.155, 9.988], [1.947, 12.045, 0.316], [10.238, 10.036, 6.206], [3.538, 13.593, 7.213], [4.727, 4.11, 6.934], [3.531, 8.645, 1.03], [2.385, 6.941, 6.811], [1.499, 13.544, 10.436], [13.217, 9.502, 1.417], [9.048, 3.717, 9.352], [2.194, 11.2, 4.48], [9.363, 6.265, 6.873], [0.269, 0.547, 5.855], [7.204, 4.384, 4.953], [6.569, 11.596, 6.732], [0.815, 6.945, 3.304], [10.084, 1.281, 5.859], [8.521, 0.25, 11.059], [6.259, 1.136, 4.955], [0.345, 1.49, 0.355], [4.195, 10.771, 9.54], [12.043, 2.006, 10.959], [4.263, 6.171, 3.586], [11.275, 12.636, 8.973], [4.558, 4.941, 12.396], [6.852, 2.68, 13.169]], "Si": [[9.738, 4.979, 11.097], [2.061, 11.334, 10.162], [9.171, 7.193, 1.314], [8.305, 0.841, 13.288], [4.432, 9.05, 11.08], [7.098, 3.919, 1.445], [10.954, 8.521, 9.336], [8.339, 8.558, 11.654], [1.502, 10.623, 12.314], [2.796, 0.999, 9.016], [7.683, 6.632, 5.298], [4.34, 6.145, 5.874], [12.971, 6.714, 12.23], [10.804, 13.693, 10.957], [10.827, 8.015, 7.068], [0.608, 6.357, 5.459], [2.623, 8.593, 12.547], [0.174, 3.509, 1.418], [11.512, 6.418, 10.408], [5.796, 11.698, 13.366]]}}, "run_times": ["melt and quench on a learned NEP in LAMMPS, and an anneal on PET-MAD-S 1.6, 6 runs (100 atoms): 1,031 to 1,481 s each on 4 vCPUs (AMD EPYC, Intel Xeon).", "r²SCAN+rVV10 relaxation in VASP, 6 runs (100 atoms): 332 to 3,028 s each on 16 vCPUs (AMD EPYC, Intel Xeon).", "r²SCAN response to a field in VASP, 3 runs (100 atoms): 2,165 to 2,889 s each on 16 vCPUs (AMD EPYC).", "r²SCAN+rVV10 force constants in VASP, 3 runs (100 atoms): 484 to 1,434 s each on 16 vCPUs (AMD EPYC).", "r²SCAN+rVV10 elastic constants in VASP, 6 runs (100 atoms): 586 to 1,346 s each on 16 vCPUs (AMD EPYC, Intel Xeon).", "HSE06 levels in VASP, 4 runs (100 atoms): 99 to 224 s each on 16 vCPUs (AMD EPYC, Intel Xeon).", "r²SCAN optical spectrum in VASP, 4 runs (100 atoms): 426 to 622 s each on 16 vCPUs (AMD EPYC, Intel Xeon).", "r²SCAN response to a field in VASP, with no result: 55 s on 16 vCPUs (Intel Xeon)."]}